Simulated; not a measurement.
{"material": "amorphous Sc₀.₆B₀.₄O₁.₅ on GaN", "family": "amorphous insulators on GaN and silicon carbide", "design": {"channel": "GaN", "host": "Sc", "guest": "B", "share": 0.4, "nitrogen": 0}, "what": "one periodic stack of amorphous Sc₀.₆B₀.₄O₁.₅ and GaN(0001), with two interfaces", "formula": "Ga120Sc30B20H18N120O84", "method": "Quenched from the melt with the learned potential PET-MAD, and partly relaxed in r²SCAN with the channel's inner planes held. The barriers use this stack's line-up, HSE06 edges for the channel, and dielectric-dependent PBE0 edges for the vibrating glass. The channel is two mirrored halves, whose backs are capped with hydrogen and face each other across a gap.", "check_against_measurements": {"summary": "Barriers for holes were compared with 18 photoemission values from three groups, mostly of simple oxides on GaN. A change of insulator within one group's values was 0.63 eV off, against 1.03 eV for predicting no change, but among the metal oxides alone it was hardly better than predicting no change. Barriers for electrons failed the same check (1.6 eV off, no better than no change), and oxynitrides, the interface's own dipole and the other properties are unchecked.", "properties": {"barrier for holes": {"bar": "missed, with an error in a change of 0.63 eV, where 0.5 was allowed and predicting no change gives 1.03", "least_change_taken_as_resolved": "0.65 eV"}}, "failed": {"barrier for electrons": "an error in a change of 1.63 eV, against a bar of 0.50 and 1.60 for predicting no change"}}, "known_limit": "Against 12 measured cases on GaN and SiC, ten of this method's conduction edges were within about 0.8 eV, as often high as low. MgO's was about 3 eV too low, and that of an oxide of Al and Ti 1.5 eV too high. So a change in the barrier for electrons between insulators was no better than predicting none.", "caveats": ["By our own rule, a cell is partly crystallised if its cations' strongest Bragg peak is over half a perfect crystal's. Glassy ones have 0.15 to 0.4 of it, and some lie between.", "The hybrid's gaps of these glasses can miss those of real films by about 2 eV either way. Silica's is 9.9 eV against a measured 8.9 (Afanas'ev and Stesmans, 2000), and MgO's barriers on GaN are 2.3 eV for holes and 0.1 for electrons, against a measured 1.2 and 2.8 (Supardan and colleagues, 2019)."], "quench_ps": 13.8, "partly_crystallised": false, "strongest_bragg_peak_of_the_cations": 0.205, "barriers_ev": {"electrons": 2.209, "holes": 1.638}, "r2scan_gap_at_one_k_point_ev": 2.222, "largest_force_left_ev_angstrom": 0.152, "structure_from_learned_potential": {"lattice_angstrom": [[9.567, 5.524, 0.0], [-9.567, 5.524, 0.0], [0.0, 0.0, 47.657]], "sites_fractional": [["Ga", 0.9953, 0.4975, 0.5894], ["Ga", 0.1672, 0.8336, 0.5881], ["Ga", 0.9976, 0.9952, 0.5907], ["Ga", 0.1693, 0.3369, 0.5887], ["Ga", 0.3319, 0.6622, 0.5866], ["Ga", 0.3339, 0.168, 0.5892], ["Ga", 0.5011, 0.4989, 0.5879], ["Ga", 0.6749, 0.8303, 0.5902], ["Ga", 0.5022, 0.0049, 0.5844], ["Ga", 0.6714, 0.3409, 0.5887], ["Ga", 0.8356, 0.6693, 0.5856], ["Ga", 0.8251, 0.1605, 0.5908], ["N", 0.1642, 0.6636, 0.5755], ["N", 0.3329, 0.002, 0.5743], ["N", 0.1635, 0.166, 0.5767], ["N", 0.3351, 0.4992, 0.574], ["N", 0.5037, 0.8319, 0.5764], ["N", 0.5009, 0.3312, 0.5753], ["N", 0.6648, 0.6639, 0.5738], ["N", 0.8357, 0.0014, 0.5759], ["N", 0.6699, 0.1739, 0.5746], ["N", 0.8357, 0.5026, 0.5738], ["N", 0.0043, 0.8365, 0.5742], ["N", 0.9965, 0.329, 0.5774], ["Ga", 0.1655, 0.6661, 0.5343], ["Ga", 0.3326, 0.0006, 0.5337], ["Ga", 0.1655, 0.1659, 0.5351], ["Ga", 0.3338, 0.4995, 0.5336], ["Ga", 0.5014, 0.8324, 0.5345], ["Ga", 0.5003, 0.3328, 0.5344], ["Ga", 0.666, 0.6665, 0.5337], ["Ga", 0.834, 0.0004, 0.535], ["Ga", 0.6686, 0.169, 0.5339], ["Ga", 0.8337, 0.5001, 0.5337], ["Ga", 0.0009, 0.8345, 0.5339], ["Ga", 0.9991, 0.3322, 0.5352], ["N", 0.0, 0.5, 0.5208], ["N", 0.1667, 0.8333, 0.5208], ["N", 0.0, 0.0, 0.5208], ["N", 0.1667, 0.3333, 0.5208], ["N", 0.3333, 0.6667, 0.5208], ["N", 0.3333, 0.1667, 0.5208], ["N", 0.5, 0.5, 0.5208], ["N", 0.6667, 0.8333, 0.5208], ["N", 0.5, 0.0, 0.5208], ["N", 0.6667, 0.3333, 0.5208], ["N", 0.8333, 0.6667, 0.5208], ["N", 0.8333, 0.1667, 0.5208], ["Ga", 0.0, 0.5, 0.4797], ["Ga", 0.1667, 0.8333, 0.4797], ["Ga", 0.0, 0.0, 0.4797], ["Ga", 0.1667, 0.3333, 0.4797], ["Ga", 0.3333, 0.6667, 0.4797], ["Ga", 0.3333, 0.1667, 0.4797], ["Ga", 0.5, 0.5, 0.4797], ["Ga", 0.6667, 0.8333, 0.4797], ["Ga", 0.5, 0.0, 0.4797], ["Ga", 0.6667, 0.3333, 0.4797], ["Ga", 0.8333, 0.6667, 0.4797], ["Ga", 0.8333, 0.1667, 0.4797], ["N", 0.1667, 0.6667, 0.4663], ["N", 0.3333, 1.0, 0.4663], ["N", 0.1667, 0.1667, 0.4663], ["N", 0.3333, 0.5, 0.4663], ["N", 0.5, 0.8333, 0.4663], ["N", 0.5, 0.3333, 0.4663], ["N", 0.6667, 0.6667, 0.4663], ["N", 0.8333, 1.0, 0.4663], ["N", 0.6667, 0.1667, 0.4663], ["N", 0.8333, 0.5, 0.4663], ["N", 0.0, 0.8333, 0.4663], ["N", 1.0, 0.3333, 0.4663], ["Ga", 0.1667, 0.6667, 0.4252], ["Ga", 0.3333, 1.0, 0.4252], ["Ga", 0.1667, 0.1667, 0.4252], ["Ga", 0.3333, 0.5, 0.4252], ["Ga", 0.5, 0.8333, 0.4252], ["Ga", 0.5, 0.3333, 0.4252], ["Ga", 0.6667, 0.6667, 0.4252], ["Ga", 0.8333, 1.0, 0.4252], ["Ga", 0.6667, 0.1667, 0.4252], ["Ga", 0.8333, 0.5, 0.4252], ["Ga", 0.0, 0.8333, 0.4252], ["Ga", 1.0, 0.3333, 0.4252], ["N", 0.0, 0.5, 0.4118], ["N", 0.1667, 0.8333, 0.4118], ["N", 0.0, 0.0, 0.4118], ["N", 0.1667, 0.3333, 0.4118], ["N", 0.3333, 0.6667, 0.4118], ["N", 0.3333, 0.1667, 0.4118], ["N", 0.5, 0.5, 0.4118], ["N", 0.6667, 0.8333, 0.4118], ["N", 0.5, 0.0, 0.4118], ["N", 0.6667, 0.3333, 0.4118], ["N", 0.8333, 0.6667, 0.4118], ["N", 0.8333, 0.1667, 0.4118], ["Ga", 0.0, 0.5, 0.3707], ["Ga", 0.1667, 0.8333, 0.3707], ["Ga", 0.0, 0.0, 0.3707], ["Ga", 0.1667, 0.3333, 0.3707], ["Ga", 0.3333, 0.6667, 0.3707], ["Ga", 0.3333, 0.1667, 0.3707], ["Ga", 0.5, 0.5, 0.3707], ["Ga", 0.6667, 0.8333, 0.3707], ["Ga", 0.5, 0.0, 0.3707], ["Ga", 0.6667, 0.3333, 0.3707], ["Ga", 0.8333, 0.6667, 0.3707], ["Ga", 0.8333, 0.1667, 0.3707], ["N", 0.1667, 0.6667, 0.3573], ["N", 0.3333, 1.0, 0.3573], ["N", 0.1667, 0.1667, 0.3573], ["N", 0.3333, 0.5, 0.3573], ["N", 0.5, 0.8333, 0.3573], ["N", 0.5, 0.3333, 0.3573], ["N", 0.6667, 0.6667, 0.3573], ["N", 0.8333, 1.0, 0.3573], ["N", 0.6667, 0.1667, 0.3573], ["N", 0.8333, 0.5, 0.3573], ["N", 0.0, 0.8333, 0.3573], ["N", 1.0, 0.3333, 0.3573], ["H", 0.3333, 1.0, 0.3359], ["H", 0.1667, 0.1667, 0.3359], ["H", 0.3333, 0.5, 0.3359], ["H", 0.5, 0.8333, 0.3359], ["H", 0.6667, 0.6667, 0.3359], ["H", 0.6667, 0.1667, 0.3359], ["H", 0.8333, 0.5, 0.3359], ["H", 0.0, 0.8333, 0.3359], ["H", 1.0, 0.3333, 0.3359], ["Ga", 0.9988, 0.4935, 0.9995], ["Ga", 0.1689, 0.8328, 0.0018], ["Ga", 0.0033, 0.0005, 0.0005], ["Ga", 0.1736, 0.3382, 0.9978], ["Ga", 0.3389, 0.6705, 0.9993], ["Ga", 0.3348, 0.1636, 0.0025], ["Ga", 0.5011, 0.5, 0.0], ["Ga", 0.6728, 0.8334, 0.0003], ["Ga", 0.5002, 0.9959, 0.0004], ["Ga", 0.6673, 0.3293, 0.9984], ["Ga", 0.8368, 0.664, 0.9994], ["Ga", 0.8389, 0.1631, 0.0014], ["N", 0.1677, 0.6625, 0.0125], ["N", 0.3361, 0.9958, 0.0151], ["N", 0.1693, 0.1696, 0.0134], ["N", 0.338, 0.5054, 0.0137], ["N", 0.5052, 0.8332, 0.0133], ["N", 0.5037, 0.3334, 0.013], ["N", 0.6712, 0.6656, 0.0133], ["N", 0.837, 0.9979, 0.0146], ["N", 0.6681, 0.1632, 0.0128], ["N", 0.8323, 0.4953, 0.013], ["N", 0.0006, 0.8318, 0.0139], ["N", 0.0045, 0.3324, 0.0135], ["Ga", 0.1669, 0.6655, 0.0541], ["Ga", 0.3339, 0.9992, 0.0553], ["Ga", 0.1666, 0.1677, 0.0543], ["Ga", 0.3338, 0.5007, 0.0542], ["Ga", 0.5006, 0.833, 0.0544], ["Ga", 0.5014, 0.3342, 0.0542], ["Ga", 0.6675, 0.6665, 0.0542], ["Ga", 0.8338, 0.9995, 0.0549], ["Ga", 0.6668, 0.1665, 0.0541], ["Ga", 0.833, 0.4993, 0.054], ["Ga", 0.9995, 0.833, 0.0546], ["Ga", 0.0014, 0.3337, 0.0542], ["N", 0.0, 0.5, 0.0679], ["N", 0.1667, 0.8333, 0.0679], ["N", 0.0, 0.0, 0.0679], ["N", 0.1667, 0.3333, 0.0679], ["N", 0.3333, 0.6667, 0.0679], ["N", 0.3333, 0.1667, 0.0679], ["N", 0.5, 0.5, 0.0679], ["N", 0.6667, 0.8333, 0.0679], ["N", 0.5, 0.0, 0.0679], ["N", 0.6667, 0.3333, 0.0679], ["N", 0.8333, 0.6667, 0.0679], ["N", 0.8333, 0.1667, 0.0679], ["Ga", 0.0, 0.5, 0.109], ["Ga", 0.1667, 0.8333, 0.109], ["Ga", 0.0, 0.0, 0.109], ["Ga", 0.1667, 0.3333, 0.109], ["Ga", 0.3333, 0.6667, 0.109], ["Ga", 0.3333, 0.1667, 0.109], ["Ga", 0.5, 0.5, 0.109], ["Ga", 0.6667, 0.8333, 0.109], ["Ga", 0.5, 0.0, 0.109], ["Ga", 0.6667, 0.3333, 0.109], ["Ga", 0.8333, 0.6667, 0.109], ["Ga", 0.8333, 0.1667, 0.109], ["N", 0.1667, 0.6667, 0.1224], ["N", 0.3333, 1.0, 0.1224], ["N", 0.1667, 0.1667, 0.1224], ["N", 0.3333, 0.5, 0.1224], ["N", 0.5, 0.8333, 0.1224], ["N", 0.5, 0.3333, 0.1224], ["N", 0.6667, 0.6667, 0.1224], ["N", 0.8333, 1.0, 0.1224], ["N", 0.6667, 0.1667, 0.1224], ["N", 0.8333, 0.5, 0.1224], ["N", 0.0, 0.8333, 0.1224], ["N", 1.0, 0.3333, 0.1224], ["Ga", 0.1667, 0.6667, 0.1635], ["Ga", 0.3333, 1.0, 0.1635], ["Ga", 0.1667, 0.1667, 0.1635], ["Ga", 0.3333, 0.5, 0.1635], ["Ga", 0.5, 0.8333, 0.1635], ["Ga", 0.5, 0.3333, 0.1635], ["Ga", 0.6667, 0.6667, 0.1635], ["Ga", 0.8333, 1.0, 0.1635], ["Ga", 0.6667, 0.1667, 0.1635], ["Ga", 0.8333, 0.5, 0.1635], ["Ga", 0.0, 0.8333, 0.1635], ["Ga", 1.0, 0.3333, 0.1635], ["N", 0.0, 0.5, 0.1769], ["N", 0.1667, 0.8333, 0.1769], ["N", 0.0, 0.0, 0.1769], ["N", 0.1667, 0.3333, 0.1769], ["N", 0.3333, 0.6667, 0.1769], ["N", 0.3333, 0.1667, 0.1769], ["N", 0.5, 0.5, 0.1769], ["N", 0.6667, 0.8333, 0.1769], ["N", 0.5, 0.0, 0.1769], ["N", 0.6667, 0.3333, 0.1769], ["N", 0.8333, 0.6667, 0.1769], ["N", 0.8333, 0.1667, 0.1769], ["Ga", 0.0, 0.5, 0.218], ["Ga", 0.1667, 0.8333, 0.218], ["Ga", 0.0, 0.0, 0.218], ["Ga", 0.1667, 0.3333, 0.218], ["Ga", 0.3333, 0.6667, 0.218], ["Ga", 0.3333, 0.1667, 0.218], ["Ga", 0.5, 0.5, 0.218], ["Ga", 0.6667, 0.8333, 0.218], ["Ga", 0.5, 0.0, 0.218], ["Ga", 0.6667, 0.3333, 0.218], ["Ga", 0.8333, 0.6667, 0.218], ["Ga", 0.8333, 0.1667, 0.218], ["N", 0.1667, 0.6667, 0.2314], ["N", 0.3333, 1.0, 0.2314], ["N", 0.1667, 0.1667, 0.2314], ["N", 0.3333, 0.5, 0.2314], ["N", 0.5, 0.8333, 0.2314], ["N", 0.5, 0.3333, 0.2314], ["N", 0.6667, 0.6667, 0.2314], ["N", 0.8333, 1.0, 0.2314], ["N", 0.6667, 0.1667, 0.2314], ["N", 0.8333, 0.5, 0.2314], ["N", 0.0, 0.8333, 0.2314], ["N", 1.0, 0.3333, 0.2314], ["H", 0.3333, 1.0, 0.2528], ["H", 0.1667, 0.1667, 0.2528], ["H", 0.3333, 0.5, 0.2528], ["H", 0.5, 0.8333, 0.2528], ["H", 0.6667, 0.6667, 0.2528], ["H", 0.6667, 0.1667, 0.2528], ["H", 0.8333, 0.5, 0.2528], ["H", 0.0, 0.8333, 0.2528], ["H", 1.0, 0.3333, 0.2528], ["Sc", 0.4858, 0.1552, 0.9382], ["B", 0.9286, 0.547, 0.6888], ["O", 0.1951, 0.0895, 0.8655], ["Sc", 0.6749, 0.5579, 0.6496], ["O", 0.4105, 0.3654, 0.8783], ["O", 0.8232, 0.7754, 0.6662], ["B", 0.3675, 0.9982, 0.7449], ["Sc", 0.1068, 0.7763, 0.7363], ["O", 0.8977, 0.9901, 0.7188], ["O", 0.3692, 0.7158, 0.9585], ["O", 0.9666, 0.7868, 0.7697], ["O", 0.3294, 0.9121, 0.7214], ["O", 0.5737, 0.7722, 0.6907], ["Sc", 0.903, 0.1754, 0.8838], ["Sc", 0.6266, 0.4234, 0.8086], ["O", 0.9681, 0.4792, 0.9607], ["B", 0.8404, 0.455, 0.6395], ["Sc", 0.3562, 0.5313, 0.9381], ["O", 0.0667, 0.6803, 0.7961], ["O", 0.3721, 0.9641, 0.8653], ["O", 0.0807, 0.4529, 0.8323], ["B", 0.4266, 0.7575, 0.8456], ["Sc", 0.1914, 0.5398, 0.701], ["O", 0.9592, 0.4777, 0.6276], ["O", 0.1571, 0.8283, 0.9632], ["O", 0.3454, 0.4996, 0.7303], ["O", 0.5615, 0.1642, 0.8989], ["O", 0.116, 0.5963, 0.9117], ["O", 0.8568, 0.1582, 0.9629], ["O", 0.4963, 0.0989, 0.7506], ["O", 0.7618, 0.1126, 0.628], ["O", 0.5334, 0.3197, 0.8447], ["O", 0.7029, 0.675, 0.7322], ["O", 0.3313, 0.9769, 0.673], ["B", 0.282, 0.6428, 0.7581], ["O", 0.3158, 0.148, 0.9142], ["B", 0.2697, 0.5164, 0.64], ["O", 0.9368, 0.6418, 0.7086], ["O", 0.5325, 0.5102, 0.7857], ["O", 0.8507, 0.8599, 0.8561], ["Sc", 0.8231, 0.9701, 0.8288], ["O", 0.0268, 0.0578, 0.8115], ["B", 0.3169, 0.8853, 0.6933], ["O", 0.7138, 0.0157, 0.7012], ["Sc", 0.2033, 0.6347, 0.8152], ["O", 0.5343, 0.629, 0.9118], ["O", 0.2056, 0.1658, 0.6769], ["Sc", 0.8522, 0.9944, 0.9371], ["B", 0.1066, 0.3497, 0.8359], ["O", 0.2103, 0.3861, 0.9614], ["O", 0.5936, 0.0623, 0.792], ["O", 0.579, 0.9411, 0.66], ["O", 0.3144, 0.1745, 0.6277], ["O", 0.4097, 0.8588, 0.9167], ["Sc", 0.6571, 0.7245, 0.8789], ["O", 0.1773, 0.6292, 0.7394], ["O", 0.276, 0.9446, 0.8195], ["B", 0.6311, 0.0313, 0.637], ["B", 0.771, 0.9859, 0.7247], ["B", 0.5677, 0.1488, 0.7768], ["O", 0.1275, 0.8186, 0.8582], ["O", 0.0818, 0.9149, 0.7121], ["B", 0.5189, 0.4214, 0.8597], ["O", 0.336, 0.1286, 0.9654], ["O", 0.7593, 0.0777, 0.855], ["Sc", 0.8341, 0.2943, 0.9419], ["Sc", 0.8716, 0.7948, 0.7057], ["O", 0.9555, 0.3558, 0.9058], ["Sc", 0.1539, 0.9669, 0.7944], ["B", 0.1485, 0.1814, 0.8087], ["Sc", 0.3484, 0.3442, 0.6548], ["O", 0.6606, 0.2922, 0.959], ["O", 0.7222, 0.8229, 0.6266], ["B", 0.2557, 0.9121, 0.8467], ["O", 0.5257, 0.4642, 0.6804], ["Sc", 0.4052, 0.1636, 0.8749], ["O", 0.2591, 0.1851, 0.7955], ["B", 0.9495, 0.679, 0.7885], ["Sc", 0.207, 0.2467, 0.8904], ["Sc", 0.0149, 0.6684, 0.9418], ["Sc", 0.7235, 0.6965, 0.7739], ["Sc", 0.5304, 0.5991, 0.7083], ["O", 0.247, 0.5415, 0.7795], ["O", 0.2827, 0.7527, 0.6848], ["O", 0.8309, 0.506, 0.6665], ["O", 0.5011, 0.4839, 0.6262], ["Sc", 0.5853, 0.0038, 0.8846], ["O", 0.7464, 0.0702, 0.912], ["O", 0.8128, 0.594, 0.7964], ["O", 0.7082, 0.3949, 0.6272], ["O", 0.7108, 0.8321, 0.7994], ["Sc", 0.5686, 0.8812, 0.7813], ["O", 0.2117, 0.3873, 0.6268], ["B", 0.095, 0.4625, 0.9076], ["O", 0.6996, 0.8421, 0.9618], ["O", 0.5081, 0.5229, 0.9619], ["Sc", 0.1835, 0.0104, 0.6503], ["O", 0.2495, 0.9549, 0.7608], ["O", 0.0939, 0.837, 0.9121], ["O", 0.3083, 0.6426, 0.6265], ["O", 0.5444, 0.8143, 0.8626], ["O", 0.4779, 0.9724, 0.9604], ["O", 0.2999, 0.5105, 0.6675], ["O", 0.8411, 0.653, 0.9599], ["O", 0.1997, 0.8551, 0.6262], ["Sc", 0.2313, 0.7754, 0.8902], ["Sc", 0.1061, 0.1128, 0.7128], ["B", 0.6269, 0.9081, 0.6845], ["O", 0.4275, 0.7605, 0.817], ["Sc", 0.3288, 0.4042, 0.7785], ["O", 0.2024, 0.4355, 0.9056], ["O", 0.6099, 0.557, 0.854], ["O", 0.7099, 0.9484, 0.7495], ["O", 0.984, 0.947, 0.6297], ["O", 0.0113, 0.0046, 0.9617], ["Sc", 0.35, 0.8377, 0.6451], ["B", 0.8433, 0.8174, 0.6361], ["B", 0.4189, 0.8467, 0.9455], ["O", 0.8099, 0.8137, 0.9109], ["O", 0.4097, 0.7559, 0.7573], ["O", 0.2932, 0.693, 0.8571], ["O", 0.0122, 0.0903, 0.9042], ["O", 0.2437, 0.2629, 0.744], ["O", 0.0089, 0.489, 0.689], ["O", 0.8402, 0.6896, 0.6235], ["B", 0.2381, 0.3624, 0.7277], ["O", 0.51, 0.0098, 0.6231], ["O", 0.1286, 0.3268, 0.7109], ["Sc", 0.6819, 0.6754, 0.9417], ["Sc", 0.1677, 0.0013, 0.9421], ["Sc", 0.02, 0.9166, 0.8806], ["O", 0.6077, 0.2816, 0.7841], ["O", 0.1712, 0.3157, 0.8135], ["O", 0.0782, 0.2677, 0.859]]}, "structure_after_r2scan": {"lattice_angstrom": [[9.567, 5.524, 0.0], [-9.567, 5.524, 0.0], [0.0, 0.0, 47.657]], "sites_fractional": [["Ga", 0.9927, 0.4965, 0.5894], ["Ga", 0.1662, 0.8333, 0.5889], ["Ga", 0.9961, 0.995, 0.5907], ["Ga", 0.1678, 0.338, 0.5892], ["Ga", 0.3309, 0.6638, 0.5873], ["Ga", 0.3323, 0.168, 0.5894], ["Ga", 0.4995, 0.499, 0.5877], ["Ga", 0.6726, 0.8295, 0.5901], ["Ga", 0.5005, 0.0027, 0.5854], ["Ga", 0.6689, 0.3401, 0.5884], ["Ga", 0.8343, 0.6687, 0.5855], ["Ga", 0.8228, 0.1588, 0.5913], ["N", 0.1627, 0.6634, 0.5759], ["N", 0.3323, 0.0016, 0.5749], ["N", 0.1624, 0.1668, 0.577], ["N", 0.3332, 0.5002, 0.5743], ["N", 0.5023, 0.8314, 0.5762], ["N", 0.4989, 0.331, 0.5752], ["N", 0.6638, 0.6637, 0.5737], ["N", 0.8341, 0.001, 0.576], ["N", 0.6676, 0.1722, 0.5751], ["N", 0.8337, 0.5019, 0.5737], ["N", 0.0039, 0.8365, 0.5744], ["N", 0.9944, 0.3281, 0.5776], ["Ga", 0.1654, 0.6662, 0.5345], ["Ga", 0.3326, 0.0006, 0.5341], ["Ga", 0.1653, 0.1662, 0.5352], ["Ga", 0.3335, 0.4999, 0.5338], ["Ga", 0.5012, 0.8323, 0.5345], ["Ga", 0.5, 0.3327, 0.5343], ["Ga", 0.6659, 0.6665, 0.5337], ["Ga", 0.8339, 0.0005, 0.535], ["Ga", 0.6681, 0.1685, 0.5342], ["Ga", 0.8335, 0.5002, 0.5336], ["Ga", 0.0011, 0.8346, 0.534], ["Ga", 0.9987, 0.3319, 0.5354], ["N", 0.0, 0.5, 0.5208], ["N", 0.1667, 0.8333, 0.5208], ["N", 0.0, 0.0, 0.5208], ["N", 0.1667, 0.3333, 0.5208], ["N", 0.3333, 0.6667, 0.5208], ["N", 0.3333, 0.1667, 0.5208], ["N", 0.5, 0.5, 0.5208], ["N", 0.6667, 0.8333, 0.5208], ["N", 0.5, 0.0, 0.5208], ["N", 0.6667, 0.3333, 0.5208], ["N", 0.8333, 0.6667, 0.5208], ["N", 0.8333, 0.1667, 0.5208], ["Ga", 0.0, 0.5, 0.4797], ["Ga", 0.1667, 0.8333, 0.4797], ["Ga", 0.0, 0.0, 0.4797], ["Ga", 0.1667, 0.3333, 0.4797], ["Ga", 0.3333, 0.6667, 0.4797], ["Ga", 0.3333, 0.1667, 0.4797], ["Ga", 0.5, 0.5, 0.4797], ["Ga", 0.6667, 0.8333, 0.4797], ["Ga", 0.5, 0.0, 0.4797], ["Ga", 0.6667, 0.3333, 0.4797], ["Ga", 0.8333, 0.6667, 0.4797], ["Ga", 0.8333, 0.1667, 0.4797], ["N", 0.1667, 0.6667, 0.4663], ["N", 0.3333, 1.0, 0.4663], ["N", 0.1667, 0.1667, 0.4663], ["N", 0.3333, 0.5, 0.4663], ["N", 0.5, 0.8333, 0.4663], ["N", 0.5, 0.3333, 0.4663], ["N", 0.6667, 0.6667, 0.4663], ["N", 0.8333, 1.0, 0.4663], ["N", 0.6667, 0.1667, 0.4663], ["N", 0.8333, 0.5, 0.4663], ["N", 0.0, 0.8333, 0.4663], ["N", 1.0, 0.3333, 0.4663], ["Ga", 0.1667, 0.6667, 0.4252], ["Ga", 0.3333, 1.0, 0.4252], ["Ga", 0.1667, 0.1667, 0.4252], ["Ga", 0.3333, 0.5, 0.4252], ["Ga", 0.5, 0.8333, 0.4252], ["Ga", 0.5, 0.3333, 0.4252], ["Ga", 0.6667, 0.6667, 0.4252], ["Ga", 0.8333, 1.0, 0.4252], ["Ga", 0.6667, 0.1667, 0.4252], ["Ga", 0.8333, 0.5, 0.4252], ["Ga", 0.0, 0.8333, 0.4252], ["Ga", 1.0, 0.3333, 0.4252], ["N", 0.0, 0.5, 0.4118], ["N", 0.1667, 0.8333, 0.4118], ["N", 0.0, 0.0, 0.4118], ["N", 0.1667, 0.3333, 0.4118], ["N", 0.3333, 0.6667, 0.4118], ["N", 0.3333, 0.1667, 0.4118], ["N", 0.5, 0.5, 0.4118], ["N", 0.6667, 0.8333, 0.4118], ["N", 0.5, 0.0, 0.4118], ["N", 0.6667, 0.3333, 0.4118], ["N", 0.8333, 0.6667, 0.4118], ["N", 0.8333, 0.1667, 0.4118], ["Ga", 0.0, 0.5, 0.3707], ["Ga", 0.1667, 0.8333, 0.3707], ["Ga", 0.0, 0.0, 0.3707], ["Ga", 0.1667, 0.3333, 0.3707], ["Ga", 0.3333, 0.6667, 0.3707], ["Ga", 0.3333, 0.1667, 0.3707], ["Ga", 0.5, 0.5, 0.3707], ["Ga", 0.6667, 0.8333, 0.3707], ["Ga", 0.5, 0.0, 0.3707], ["Ga", 0.6667, 0.3333, 0.3707], ["Ga", 0.8333, 0.6667, 0.3707], ["Ga", 0.8333, 0.1667, 0.3707], ["N", 0.1667, 0.6667, 0.3573], ["N", 0.3333, 1.0, 0.3573], ["N", 0.1667, 0.1667, 0.3573], ["N", 0.3333, 0.5, 0.3573], ["N", 0.5, 0.8333, 0.3573], ["N", 0.5, 0.3333, 0.3573], ["N", 0.6667, 0.6667, 0.3573], ["N", 0.8333, 1.0, 0.3573], ["N", 0.6667, 0.1667, 0.3573], ["N", 0.8333, 0.5, 0.3573], ["N", 0.0, 0.8333, 0.3573], ["N", 1.0, 0.3333, 0.3573], ["H", 0.3333, 1.0, 0.3359], ["H", 0.1667, 0.1667, 0.3359], ["H", 0.3333, 0.5, 0.3359], ["H", 0.5, 0.8333, 0.3359], ["H", 0.6667, 0.6667, 0.3359], ["H", 0.6667, 0.1667, 0.3359], ["H", 0.8333, 0.5, 0.3359], ["H", 0.0, 0.8333, 0.3359], ["H", 1.0, 0.3333, 0.3359], ["Ga", 0.9979, 0.4963, 0.9996], ["Ga", 0.1666, 0.8348, 0.0013], ["Ga", 0.0016, 0.0017, 0.0009], ["Ga", 0.1721, 0.3405, 0.9978], ["Ga", 0.3366, 0.6721, 0.9993], ["Ga", 0.3326, 0.1645, 0.0024], ["Ga", 0.4987, 0.5013, 0.9995], ["Ga", 0.6711, 0.8342, 0.0006], ["Ga", 0.4985, 0.9971, 0.0002], ["Ga", 0.6653, 0.3308, 0.9986], ["Ga", 0.8342, 0.6651, 0.9995], ["Ga", 0.8363, 0.1644, 0.0009], ["N", 0.1663, 0.665, 0.0125], ["N", 0.3345, 0.9969, 0.0149], ["N", 0.168, 0.1715, 0.0134], ["N", 0.3368, 0.5072, 0.0137], ["N", 0.5036, 0.8345, 0.0133], ["N", 0.5017, 0.3348, 0.0127], ["N", 0.6688, 0.666, 0.0133], ["N", 0.8353, 0.9999, 0.0144], ["N", 0.6662, 0.1645, 0.0127], ["N", 0.831, 0.4968, 0.0131], ["N", 0.9987, 0.8327, 0.0139], ["N", 0.002, 0.3335, 0.0132], ["Ga", 0.1667, 0.666, 0.054], ["Ga", 0.3336, 0.9993, 0.0552], ["Ga", 0.1665, 0.1681, 0.0543], ["Ga", 0.3337, 0.5009, 0.0541], ["Ga", 0.5004, 0.8333, 0.0544], ["Ga", 0.5011, 0.3344, 0.0541], ["Ga", 0.6671, 0.6664, 0.0541], ["Ga", 0.8336, 0.0, 0.0549], ["Ga", 0.6665, 0.1665, 0.0541], ["Ga", 0.8327, 0.4995, 0.054], ["Ga", 0.9992, 0.833, 0.0546], ["Ga", 0.0011, 0.3337, 0.054], ["N", 0.0, 0.5, 0.0679], ["N", 0.1667, 0.8333, 0.0679], ["N", 0.0, 0.0, 0.0679], ["N", 0.1667, 0.3333, 0.0679], ["N", 0.3333, 0.6667, 0.0679], ["N", 0.3333, 0.1667, 0.0679], ["N", 0.5, 0.5, 0.0679], ["N", 0.6667, 0.8333, 0.0679], ["N", 0.5, 0.0, 0.0679], ["N", 0.6667, 0.3333, 0.0679], ["N", 0.8333, 0.6667, 0.0679], ["N", 0.8333, 0.1667, 0.0679], ["Ga", 0.0, 0.5, 0.109], ["Ga", 0.1667, 0.8333, 0.109], ["Ga", 0.0, 0.0, 0.109], ["Ga", 0.1667, 0.3333, 0.109], ["Ga", 0.3333, 0.6667, 0.109], ["Ga", 0.3333, 0.1667, 0.109], ["Ga", 0.5, 0.5, 0.109], ["Ga", 0.6667, 0.8333, 0.109], ["Ga", 0.5, 0.0, 0.109], ["Ga", 0.6667, 0.3333, 0.109], ["Ga", 0.8333, 0.6667, 0.109], ["Ga", 0.8333, 0.1667, 0.109], ["N", 0.1667, 0.6667, 0.1224], ["N", 0.3333, 1.0, 0.1224], ["N", 0.1667, 0.1667, 0.1224], ["N", 0.3333, 0.5, 0.1224], ["N", 0.5, 0.8333, 0.1224], ["N", 0.5, 0.3333, 0.1224], ["N", 0.6667, 0.6667, 0.1224], ["N", 0.8333, 1.0, 0.1224], ["N", 0.6667, 0.1667, 0.1224], ["N", 0.8333, 0.5, 0.1224], ["N", 0.0, 0.8333, 0.1224], ["N", 1.0, 0.3333, 0.1224], ["Ga", 0.1667, 0.6667, 0.1635], ["Ga", 0.3333, 1.0, 0.1635], ["Ga", 0.1667, 0.1667, 0.1635], ["Ga", 0.3333, 0.5, 0.1635], ["Ga", 0.5, 0.8333, 0.1635], ["Ga", 0.5, 0.3333, 0.1635], ["Ga", 0.6667, 0.6667, 0.1635], ["Ga", 0.8333, 1.0, 0.1635], ["Ga", 0.6667, 0.1667, 0.1635], ["Ga", 0.8333, 0.5, 0.1635], ["Ga", 0.0, 0.8333, 0.1635], ["Ga", 1.0, 0.3333, 0.1635], ["N", 0.0, 0.5, 0.1769], ["N", 0.1667, 0.8333, 0.1769], ["N", 0.0, 0.0, 0.1769], ["N", 0.1667, 0.3333, 0.1769], ["N", 0.3333, 0.6667, 0.1769], ["N", 0.3333, 0.1667, 0.1769], ["N", 0.5, 0.5, 0.1769], ["N", 0.6667, 0.8333, 0.1769], ["N", 0.5, 0.0, 0.1769], ["N", 0.6667, 0.3333, 0.1769], ["N", 0.8333, 0.6667, 0.1769], ["N", 0.8333, 0.1667, 0.1769], ["Ga", 0.0, 0.5, 0.218], ["Ga", 0.1667, 0.8333, 0.218], ["Ga", 0.0, 0.0, 0.218], ["Ga", 0.1667, 0.3333, 0.218], ["Ga", 0.3333, 0.6667, 0.218], ["Ga", 0.3333, 0.1667, 0.218], ["Ga", 0.5, 0.5, 0.218], ["Ga", 0.6667, 0.8333, 0.218], ["Ga", 0.5, 0.0, 0.218], ["Ga", 0.6667, 0.3333, 0.218], ["Ga", 0.8333, 0.6667, 0.218], ["Ga", 0.8333, 0.1667, 0.218], ["N", 0.1667, 0.6667, 0.2314], ["N", 0.3333, 1.0, 0.2314], ["N", 0.1667, 0.1667, 0.2314], ["N", 0.3333, 0.5, 0.2314], ["N", 0.5, 0.8333, 0.2314], ["N", 0.5, 0.3333, 0.2314], ["N", 0.6667, 0.6667, 0.2314], ["N", 0.8333, 1.0, 0.2314], ["N", 0.6667, 0.1667, 0.2314], ["N", 0.8333, 0.5, 0.2314], ["N", 0.0, 0.8333, 0.2314], ["N", 1.0, 0.3333, 0.2314], ["H", 0.3333, 1.0, 0.2528], ["H", 0.1667, 0.1667, 0.2528], ["H", 0.3333, 0.5, 0.2528], ["H", 0.5, 0.8333, 0.2528], ["H", 0.6667, 0.6667, 0.2528], ["H", 0.6667, 0.1667, 0.2528], ["H", 0.8333, 0.5, 0.2528], ["H", 0.0, 0.8333, 0.2528], ["H", 1.0, 0.3333, 0.2528], ["Sc", 0.4791, 0.1591, 0.9385], ["B", 0.9249, 0.5499, 0.6874], ["O", 0.1893, 0.1015, 0.8654], ["Sc", 0.6682, 0.5559, 0.6493], ["O", 0.4056, 0.3782, 0.8793], ["O", 0.8195, 0.7733, 0.6659], ["B", 0.374, 0.9783, 0.7503], ["Sc", 0.0878, 0.7691, 0.7358], ["O", 0.8819, 0.9778, 0.7195], ["O", 0.3597, 0.719, 0.9587], ["O", 0.9494, 0.7824, 0.7673], ["O", 0.3847, 0.9701, 0.722], ["O", 0.5752, 0.7708, 0.6902], ["Sc", 0.8848, 0.1533, 0.8825], ["Sc", 0.6114, 0.4123, 0.806], ["O", 0.9665, 0.4863, 0.9608], ["B", 0.8333, 0.4524, 0.6391], ["Sc", 0.3484, 0.5387, 0.938], ["O", 0.0469, 0.6908, 0.7982], ["O", 0.3562, 0.9727, 0.8659], ["O", 0.064, 0.4492, 0.8318], ["B", 0.4071, 0.7659, 0.8448], ["Sc", 0.1906, 0.5479, 0.7014], ["O", 0.9525, 0.4754, 0.6273], ["O", 0.15, 0.8321, 0.9629], ["O", 0.3301, 0.4921, 0.7301], ["O", 0.556, 0.1737, 0.8992], ["O", 0.0904, 0.591, 0.9092], ["O", 0.845, 0.1589, 0.9621], ["O", 0.4902, 0.0263, 0.7672], ["O", 0.7598, 0.111, 0.6288], ["O", 0.5278, 0.3438, 0.844], ["O", 0.6879, 0.6554, 0.7304], ["O", 0.325, 0.9827, 0.6743], ["B", 0.2655, 0.6371, 0.7586], ["O", 0.3126, 0.1586, 0.914], ["B", 0.2693, 0.5224, 0.6407], ["O", 0.9258, 0.6375, 0.708], ["O", 0.5092, 0.4929, 0.7839], ["O", 0.8413, 0.9258, 0.8598], ["Sc", 0.7868, 0.9901, 0.8257], ["O", 0.9993, 0.0477, 0.8088], ["B", 0.3311, 0.9093, 0.6968], ["O", 0.6861, 0.9995, 0.7095], ["Sc", 0.1796, 0.6326, 0.8159], ["O", 0.5263, 0.6515, 0.9127], ["O", 0.1948, 0.1652, 0.6764], ["Sc", 0.8454, 0.9952, 0.9379], ["B", 0.0873, 0.3435, 0.8354], ["O", 0.2041, 0.393, 0.9616], ["O", 0.668, 0.0663, 0.7978], ["O", 0.5839, 0.9571, 0.6642], ["O", 0.3108, 0.1741, 0.6279], ["O", 0.3859, 0.8608, 0.9173], ["Sc", 0.6504, 0.7503, 0.8805], ["O", 0.1612, 0.628, 0.7404], ["O", 0.2679, 0.9625, 0.8198], ["B", 0.631, 0.0292, 0.6387], ["B", 0.7523, 0.9549, 0.7283], ["B", 0.5952, 0.1243, 0.7864], ["O", 0.1122, 0.8304, 0.8573], ["O", 0.074, 0.9126, 0.7118], ["B", 0.5151, 0.4428, 0.8608], ["O", 0.3278, 0.1308, 0.9652], ["O", 0.7358, 0.1013, 0.855], ["Sc", 0.8337, 0.3058, 0.9423], ["Sc", 0.8577, 0.7847, 0.7055], ["O", 0.9457, 0.3426, 0.9058], ["Sc", 0.1389, 0.9601, 0.7932], ["B", 0.1206, 0.1708, 0.8066], ["Sc", 0.342, 0.3428, 0.6544], ["O", 0.6559, 0.2953, 0.9592], ["O", 0.7179, 0.8216, 0.6266], ["B", 0.2422, 0.9264, 0.847], ["O", 0.517, 0.4605, 0.6797], ["Sc", 0.4005, 0.1783, 0.8754], ["O", 0.2339, 0.1771, 0.7934], ["B", 0.9285, 0.6793, 0.7878], ["Sc", 0.1991, 0.2555, 0.8906], ["Sc", 0.0065, 0.6741, 0.9414], ["Sc", 0.704, 0.7031, 0.7721], ["Sc", 0.5167, 0.5912, 0.7077], ["O", 0.2285, 0.5393, 0.7804], ["O", 0.2911, 0.7713, 0.6905], ["O", 0.8228, 0.5024, 0.6661], ["O", 0.496, 0.484, 0.6259], ["Sc", 0.5728, 0.0131, 0.8835], ["O", 0.7276, 0.0403, 0.9097], ["O", 0.7915, 0.5921, 0.7946], ["O", 0.7011, 0.392, 0.6268], ["O", 0.6787, 0.8142, 0.803], ["Sc", 0.5454, 0.8656, 0.7824], ["O", 0.2098, 0.3929, 0.6274], ["B", 0.0804, 0.4601, 0.9064], ["O", 0.6967, 0.8419, 0.9623], ["O", 0.5013, 0.5248, 0.9614], ["Sc", 0.1782, 0.01, 0.6505], ["O", 0.2421, 0.9311, 0.7608], ["O", 0.0852, 0.8432, 0.9116], ["O", 0.3083, 0.6489, 0.6274], ["O", 0.5264, 0.8257, 0.8607], ["O", 0.473, 0.9757, 0.9604], ["O", 0.2993, 0.5181, 0.6684], ["O", 0.8345, 0.6552, 0.9601], ["O", 0.199, 0.8557, 0.6272], ["Sc", 0.213, 0.7804, 0.8901], ["Sc", 0.0904, 0.1087, 0.7116], ["B", 0.6188, 0.9078, 0.6881], ["O", 0.4033, 0.7686, 0.8158], ["Sc", 0.3059, 0.3961, 0.7778], ["O", 0.1955, 0.4446, 0.9052], ["O", 0.6068, 0.5798, 0.8581], ["O", 0.6961, 0.8853, 0.7523], ["O", 0.9803, 0.9454, 0.6295], ["O", 0.0054, 0.0064, 0.9623], ["Sc", 0.346, 0.8408, 0.6481], ["B", 0.839, 0.8155, 0.6359], ["B", 0.4056, 0.8495, 0.9456], ["O", 0.8075, 0.8113, 0.9106], ["O", 0.3969, 0.7421, 0.7557], ["O", 0.2742, 0.6974, 0.8563], ["O", 0.0141, 0.0923, 0.9064], ["O", 0.2211, 0.2543, 0.7427], ["O", 0.0178, 0.5074, 0.6861], ["O", 0.8353, 0.6872, 0.6234], ["B", 0.2198, 0.3567, 0.7265], ["O", 0.5073, 0.9964, 0.6242], ["O", 0.1126, 0.3271, 0.7095], ["Sc", 0.6743, 0.6763, 0.9413], ["Sc", 0.1598, 0.0081, 0.9412], ["Sc", 0.0068, 0.9287, 0.8804], ["O", 0.6098, 0.2508, 0.7902], ["O", 0.1443, 0.3052, 0.8122], ["O", 0.0638, 0.2661, 0.8589]]}, "definitions": "The barrier for holes is the channel's valence edge less the insulator's, and that for electrons is the insulator's conduction edge less the channel's. By our own rule, the glass's valence edge passes over one filled level for every 20 anions, which in oxides usually puts it 0.2 to 0.7 eV under the highest, and with nitrogen can put it further. Its conduction edge passes over up to as many empty levels that are spread over fewer than ten atoms.", "run_times": ["r²SCAN and HSE06 on the channel's crystal (4 atoms): 11 s on 16 vCPUs (Intel Xeon).", "melt, quench and vibrations of the glass with PET-MAD, 6 runs (115 atoms): 1,455 to 3,035 s each on 4 vCPUs (AMD EPYC, Intel Xeon).", "r²SCAN relaxation of the glass in the DFT code, 6 runs (115 atoms): 181 to 1,124 s each on 16 vCPUs (AMD EPYC, Intel Xeon).", "levels of the glass in the DFT code, once with HSE06 and twice with dielectric-dependent PBE0, 6 runs (115 atoms): 339 to 747 s each on 16 vCPUs (AMD EPYC, Intel Xeon).", "melt and quench of the insulator on the channel with PET-MAD, 10 runs (302 atoms): 718 to 1,752 s each on 16 vCPUs (AMD EPYC, Intel Xeon).", "r²SCAN relaxation of the stack in the DFT code, 10 runs (392 atoms): 630 to 1,550 s each on 16 vCPUs (Intel Xeon)."]}